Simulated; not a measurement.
{"property": "capture of carriers at a defect's level", "host": "3C-SiC", "formula": "SiC", "space_group": "F-43m", "defect": "Pt on a site of Si", "symbol": "Pt_Si", "level": "(0/-1)", "series": ["Capture at the levels of Pt_Si in 3C-SiC", "Capture at the (0/-1) level of Pt_Si in 3C-SiC, alone and with a neighbouring defect", "Capture at the (0/-1) level of defects on a site of Si in 3C-SiC", "Capture at the (0/-1) level of Pt on a group-IV site, in several hosts"], "method": "Every value is calculated by DFT, and not measured, in our plane-wave PAW DFT code. Each is under its method's name: the screened hybrid HSE06; DD-r²SCAN, which is r²SCAN with a share of 1/ε∞ = 0.153 of unscreened exact exchange; the middle-range hybrid HISS; or plain r²SCAN, whose gap is too narrow. The cell has 216 sites, on r²SCAN's lattice, with a shifted 2×2×2 k-mesh and smooth cutoffs centred on 390 eV (HSE06 and HISS) and 570 eV (DD-r²SCAN and r²SCAN). Each charge's start came from a search of many sites, shapes and spins in r²SCAN and HSE06. HSE06 relaxed those starts. To find two states that a downhill path joins, one charge's structure is then given the other charge and relaxed. Each method relaxed both states at those spins, and followed each along the line through the minima, with closed shells kept unpolarised. Lower electronic states were searched for at both minima's structures, and not at the other points. The points take a looser SCF tolerance than the default, which moved a test's energy by under 0.2 meV. Where the carrier leaves its orbital on the defect, the difference of the two curves is extended as a straight line. Levels have Kumagai and Oba's correction (Phys. Rev. B 89, 195205), and count from that method's own band edges. The ions beyond the cell are added, as a second vibration that a point charge displaces, to the relaxation energies, Huang–Rhys factors, light, barriers and cross-sections. Cross-sections follow Alkauskas, Yan and Van de Walle (Phys. Rev. B 90, 075202), on each method's anharmonic curves. All take HSE06's electron–phonon coupling with the bands within 26 meV of the edge, uncorrected for the cell's charge, and a point charge's Sommerfeld factor at HSE06's harmonic mean mass. That analysis is by our own code. There is no spin–orbit coupling, dispersion term, vibrational entropy or narrowing of the gap by vibrations.", "lab_check": {"result": "This kind missed most of the marks that were set before it was compared with measurements. Only its levels passed. The figures are HSE06's, mostly for Si, Ge and GaN, and no gate oxide or silicon nitride was checked.", "levels": "Passed in HSE06 and DD-r²SCAN, and missed in the other two. 55 of 57 were found, and missed by 0.13 eV on average (10% of the gap), and by up to 0.67. DD-r²SCAN's missed by 0.13, HISS's by 0.18 and r²SCAN's by 0.28. Differences within a host missed by 0.14 eV, which is 90% of their mean size, though those over 0.2 eV had the right sign in 93% of pairs. The only three in oxides (Ga₂O₃ and ZnO) were all about 0.4 eV too shallow (34 to 71% of their depth). HSE06's gaps of GaN and AlN are 8% too narrow, and the other hybrids' 5 to 16% too wide. Oxides' gaps may be further off.", "relaxation_energies": "Missed. 20 were too large by 0.17 eV on average (53% of the measured mean), as an offset and not a factor, and the other hybrids' were larger still. In GaN about 0.07 eV of that comes from how the measured ones are defined. Changes within a host were good to 28%, and those over 0.1 eV had the right sign in 96% of pairs. Ten phonon energies were 37% too low, largely as they leave out the ions beyond the cell.", "light": "Missed. All 16 energies were too low, by 0.45 eV on average (17%; DD-r²SCAN's missed by 12% and HISS's by 11%) and by up to 1.3 in ZnO, though changes over 0.2 eV within a host all had the right sign. Ten widths in GaN were within 11% on average, but their order was unreliable.", "cross_sections": "Missed badly. 30 of 44 got a value. The 16 that release under three times their relaxation energy were off by a median factor of 10, and by up to 10⁵. The other 14 were off by a median factor of about 6,000, and by up to 10¹⁰ or more, nearly all too low, as were all 7 at attractive centres.", "barriers": "Missed. The cross-sections' own had a value for only 11, which missed by 0.02 eV on average, or as much as their size. Of the 16 classical barriers on the curves, 8 were under 0.1 eV, and the rest were 0.12 to 2.3 eV. So a high barrier or a small cross-section here doesn't show that the real capture is slow."}, "known_error": "A random sample, of 69 levels of 25 defects, was repeated in HSE06 in a cell about twice as large, at one k-point. In gaps over 2 eV the levels moved by 0.3% of the gap on average, the relaxation energies by 1.5% of their mean and the barriers by 5% of theirs. In narrower gaps those were 1.3%, 7% and 27%, the last mostly in a few cases. Cross-sections typically moved under twofold, but at worst by over 10⁵ (in Ge). By the later, fuller set of those repeats, about one in nine distances between the minima, and one in seven Huang–Rhys factors, moved by 10% or more. Searching 26 crossings in all coordinates changed their barriers by about 20% of their mean, and lowered 5 by over 0.1 eV. In a small cell, VASP's HSE06 repeated 172 sums of the two relaxation energies to 0.3% of their mean in the wider gaps, and to 0.5% in the narrower. In one more it ended in another electronic state, and was 55% higher. A barrier that rests on an extended curve is rough. Searching 47 defects again, with three times the random moves, found a state that was over 0.1 eV lower at 5 of their 154 stable charges (3%), all in oxides.", "definitions": "Q is the mass-weighted distance along the straight line from the higher charge's minimum (x = 0) to the lower's (x = 1). A charge's relaxation energy is its energy at the other's structure above its own minimum. Its phonon energy is from the cell's curvature along Q about that minimum, and its Huang–Rhys factor counts the phonons in its relaxation. A barrier on the curves is the least classical energy at which the two states meet, with the carrier at its band's edge. Tunnelling or a crossing off the line can make a real activation energy far lower, and a repulsive centre's field adds to it. Marcus's is (released − λ)²/4λ, for the mean relaxation energy λ, where the two are within twofold. A capture is inverted if it releases more than the final charge's relaxation energy. Light's energies are vertical ones, between the level and that band's edge. They're given where they lie in the gap and both charges keep the carrier on the defect, and don't show that it glows. A width is at half height, for a Gaussian. It takes one vibration along the line for all those in the cell, and so is narrower than they would give wherever soft and stiff ones both take part. A cross-section is for direct capture by many phonons alone, into one final structure, and is the coefficient over √(3kT/m), with the density-of-states mass. It leaves out capture through excited or hydrogen-like states, other vibrations, Auger capture and light, so a real one can be far larger. The carrier is taken to be in its band, though many oxides trap holes by themselves. A host's atom between the sites, with an empty site beside it, has sometimes just swung aside by about 1 Å, with its bonds whole. A small v is a vacancy.", "notes_with_values_in_HSE06_unless_they_name_another_method": ["Some of these results are doubtful; see the notes after them."], "band_gap_eV": {"HSE06": 2.23, "DD-r²SCAN": 2.6, "HISS": 2.75, "r²SCAN": 1.72}, "level_above_valence_band_eV": {"HSE06": 1.74, "DD-r²SCAN": 1.84, "HISS": 1.96, "r²SCAN": 1.4}, "distance_between_the_minima_u½Å": {"HSE06": 0.75, "DD-r²SCAN": 0.74, "HISS": 0.77, "r²SCAN": 0.7}, "longest_move_of_an_atom_Å": {"HSE06": 0.06, "DD-r²SCAN": 0.06, "HISS": 0.06, "r²SCAN": 0.05}, "part_of_each_relaxation_energy_from_ions_beyond_the_cell_eV": 0.08, "states": [{"charge": 0, "net_spin_μB": 2, "structure_in_HSE06": "One Pt lies on a 4-fold site of Si, with 4 C at 2.05 Å.", "relaxation_energy_eV": {"HSE06": 0.29, "DD-r²SCAN": 0.27, "HISS": 0.3, "r²SCAN": 0.25}, "phonon_energy_meV": {"HSE06": 55, "DD-r²SCAN": 57, "HISS": 58, "r²SCAN": 54}, "Huang_Rhys_factor": {"HSE06": 4.4, "DD-r²SCAN": 4.1, "HISS": 4.5, "r²SCAN": 3.8}}, {"charge": -1, "net_spin_μB": 3, "structure_in_HSE06": "One Pt lies on a 4-fold site of Si, with 4 C at 2.07 Å.", "relaxation_energy_eV": {"HSE06": 0.3, "DD-r²SCAN": 0.31, "HISS": 0.34, "r²SCAN": 0.27}, "phonon_energy_meV": {"HSE06": 58, "DD-r²SCAN": 59, "HISS": 61, "r²SCAN": 57}, "Huang_Rhys_factor": {"HSE06": 4.5, "DD-r²SCAN": 4.5, "HISS": 4.9, "r²SCAN": 3.9}}], "electron_capture": {"reaction": "Pt_Si(0) + e⁻ → Pt_Si(-1)", "centre": "neutral", "energy_released_eV": {"HSE06": 0.49, "DD-r²SCAN": 0.76, "HISS": 0.79, "r²SCAN": 0.32}, "barrier_on_the_curves_eV": {"HSE06": 0.03, "r²SCAN": 0.0}, "Marcus's_barrier_eV": {"HSE06": 0.03, "DD-r²SCAN": 0.19, "HISS": 0.17, "r²SCAN": 0.0}, "emitted_light_eV": {"HSE06": 0.19, "DD-r²SCAN": 0.45, "HISS": 0.46, "r²SCAN": 0.05}, "its_width_at_0_K_eV": {"DD-r²SCAN": 0.36}, "absorbed_light_that_frees_the_carrier_eV": {"HSE06": 0.78, "DD-r²SCAN": 1.03, "HISS": 1.1, "r²SCAN": 0.57}, "no_cross_section": "The coupling's run didn't finish."}, "hole_capture": {"reaction": "Pt_Si(-1) + h⁺ → Pt_Si(0)", "centre": "attractive", "energy_released_eV": {"HSE06": 1.74, "DD-r²SCAN": 1.84, "HISS": 1.96, "r²SCAN": 1.4}, "barrier_rests_on_an_extended_curve_in": "HSE06, DD-r²SCAN, HISS and r²SCAN", "Marcus's_barrier_eV": {"HSE06": 1.77, "DD-r²SCAN": 2.08, "HISS": 2.09, "r²SCAN": 1.28}, "emitted_light_eV": {"HSE06": 1.45, "DD-r²SCAN": 1.57, "HISS": 1.66, "r²SCAN": 1.15}, "its_width_at_0_K_eV": {"HSE06": 0.34}, "absorbed_light_that_frees_the_carrier_eV": {"HSE06": 2.04, "DD-r²SCAN": 2.15, "HISS": 2.3, "r²SCAN": 1.67}, "no_cross_section": "The coupling's run didn't finish."}, "agreement_between_methods": {"the_level_lies": {"in the gap's upper half": "HSE06, DD-r²SCAN, HISS and r²SCAN"}, "the_lower_barrier_on_the_curves_is": {"the electron's": "HSE06, DD-r²SCAN, HISS and r²SCAN"}, "the_electron's_capture_is": {"inverted": "HSE06, DD-r²SCAN, HISS and r²SCAN"}, "the_hole's_capture_is": {"inverted": "HSE06, DD-r²SCAN, HISS and r²SCAN"}, "range_of_λ_among_the_hybrids_as_percent_of_its_mean": 10}, "atoms_in_HSE06": {"orbital_that_takes_the_carrier": "By Löwdin's projections at x = 0.5 and one k-point, which can make like atoms differ, it has 28% on Pt1 (mostly d), 11% on C2 (mostly p), 10% on C4 (mostly p), 10% on C3 (mostly p) and 9% on C1 (mostly p), and 3% on the half of the atoms that is furthest from the defect.", "bonds_and_near_distances_that_change_most_Å_from_0_to_-1": ["C1–Si4 1.881 → 1.844", "Si2–C3 1.881 → 1.844", "Si3–C4 1.881 → 1.844", "C1–Si5 1.880 → 1.844", "C2–Si6 1.880 → 1.844", "C2–Si1 1.880 → 1.844"], "columns": "atom | place at x = 0, in Å from the defect's middle | move to x = 1, in Å | moments at x = 0 and 1, in μB | Bader charges likewise", "nearest_atoms": ["Pt1 | 0.00 0.00 0.00 | 0.00 0.00 0.00 | 0.65 1.02 | 0.32 0.22", "C1 | 1.20 -1.14 -1.20 | 0.00 -0.06 0.00 | 0.15 0.21 | -2.25 -2.37", "C2 | -1.20 -1.14 1.20 | 0.00 -0.06 0.00 | 0.15 0.21 | -2.25 -2.37", "C3 | 1.20 1.14 1.20 | 0.00 0.06 0.00 | 0.15 0.21 | -2.25 -2.37", "C4 | -1.20 1.14 -1.20 | 0.00 0.06 0.00 | 0.15 0.21 | -2.25 -2.37", "Si1 | 0.00 -2.18 2.20 | -0.01 -0.01 -0.01 | 0.03 0.05 | 2.85 2.86", "Si2 | 0.00 2.18 2.20 | 0.01 0.01 -0.01 | 0.03 0.05 | 2.85 2.86", "Si3 | -2.20 2.18 0.00 | 0.01 0.01 -0.01 | 0.03 0.05 | 2.85 2.86", "Si4 | 2.20 -2.18 0.00 | -0.01 -0.01 -0.01 | 0.03 0.05 | 2.85 2.86", "Si5 | -0.01 -2.18 -2.20 | 0.01 -0.01 0.01 | 0.03 0.05 | 2.85 2.86", "Si6 | -2.20 -2.18 0.00 | 0.01 -0.01 0.01 | 0.03 0.05 | 2.85 2.86"]}, "curves_in_HSE06": {"columns": "x | Q in u½Å | the cell's energy in eV above its own minimum, of Pt_Si(0) | of Pt_Si(-1). Brackets mark a point that the curve leaves out, as one charge's electrons are changing their state there or before it, and a dash one that wasn't obtained.", "points": ["-3.63 | -2.72 | 2.594 | –", "-2.65 | -1.98 | 1.395 | (2.476)", "-1.72 | -1.29 | 0.596 | (1.542)", "-0.82 | -0.62 | 0.138 | 0.718", "0.00 | 0.00 | 0.000 | 0.220", "0.25 | 0.19 | 0.013 | 0.124", "0.50 | 0.38 | 0.052 | 0.055", "0.75 | 0.56 | 0.116 | 0.014", "1.00 | 0.75 | 0.207 | 0.000", "1.79 | 1.35 | (0.501) | 0.143", "2.62 | 1.97 | – | 0.605", "3.46 | 2.59 | – | 1.404", "4.33 | 3.25 | – | 2.604"]}, "host_crystal": {"primitive_cell_Å": ["2.1783 -2.1783 0.0000", "-2.1783 0.0000 -2.1783", "2.1783 2.1783 0.0000"], "supercell_matrix": [[-3, 0, 3], [-3, 0, -3], [-3, -6, -3]], "nearest_image_Å": 13.1, "means_over_directions_in_r²SCAN": {"optical_permittivity": 6.55, "static_permittivity": 9.86, "mean_longitudinal_optical_phonon_meV": 121}, "masses_of_one_band_and_valley_in_HSE06": {"electron": {"density_of_states": 0.32, "harmonic_mean": 0.28}, "hole": {"density_of_states": 1.7, "harmonic_mean": 0.46}}}, "notes_on_the_results": {"notes_with_values_in_HSE06_unless_they_name_another_method": ["In the search for starts Pt_Si(0) had another spin within 0.1 eV, so its spin is undecided.", "In DD-r²SCAN, HISS and r²SCAN the carrier changes its orbital on the defect between the minima. The curves keep to one orbital, so barriers beyond that change are less sure."]}, "run_times": ["HSE06 relaxation and search for lower electronic states in our DFT code, 3 runs (216 atoms): 33 to 60 s each on one H100.", "HSE06 in our DFT code: both charges' relaxations, the points of both curves, and the searches for lower electronic states (216 atoms): 315 s on one H100.", "HSE06 relaxation of the perfect supercell, and band edges in the primitive cell, in our DFT code (216 atoms): 14 s on one H200.", "DD-r²SCAN in our DFT code: both charges' relaxations, the points of both curves, and the searches for lower electronic states (216 atoms): 871 s on one H100.", "DD-r²SCAN relaxation of the perfect supercell, and band edges in the primitive cell, in our DFT code (216 atoms): 22 s on one H100.", "HISS in our DFT code: both charges' relaxations, the points of both curves, and the searches for lower electronic states (216 atoms): 458 s on one H100.", "HISS relaxation of the perfect supercell, and band edges in the primitive cell, in our DFT code (216 atoms): 27 s on one H200.", "r²SCAN in our DFT code: both charges' relaxations, the points of both curves, and the searches for lower electronic states (216 atoms): 3,425 s on 32 vCPUs (AMD EPYC 9755).", "r²SCAN relaxation of the perfect supercell, and band edges in the primitive cell, in our DFT code (216 atoms): 56 s on 32 vCPUs (AMD EPYC 9755)."]}